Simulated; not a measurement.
{"formula": "MnTe", "space_group": "P6_3/mmc", "property": "relaxed structure and formation energy", "method": {"name": "r²SCAN", "program": "our DFT code", "known_error": "On compounds other than oxides and halides in our tests, it missed measured formation enthalpies by 0.06 eV per atom and volumes by 1.6% on average. Its competing phases and elements may have used any of our builds. Put on one zero, their energies agreed within 0.13 meV per atom in nine of ten, but about one magnetic run in fifty ended in another state."}, "notes": ["A learned potential took the relaxation's first steps, and DFT finished it. No distortion of lower symmetry was looked for, except any that an order of spins or orbitals brings, so the crystal may be unstable against one.", "The values with spin–orbit coupling rest on a further run, with no atom moved and the spins started along c. All the others leave it out. In our tests on six compounds, our DFT code and VASP differed by 0.01 eV per atom on average in the coupling's effect on the formation energy.", "The hull is built from a list of measured and predicted phases of these elements, in the same method. Most of those were relaxed by a learned potential and then loosely by DFT, which in a few left the potential's cell as it was.", "In our tests the cohesive energies of 22 transition metals missed by 0.4 eV per atom on average, and a compound carries its elements' errors in proportion.", "A real form can lie above another if it is made at high pressure or temperature. DFT can also misrank two forms, as r²SCAN puts rutile above anatase, and hcp Co above bcc.", "With spin–orbit coupling a gap in r²SCAN is usually too narrow, so it needn't be nearer the real one than the gap without.", "r²SCAN can choose the wrong magnetic order, or give one to a crystal that really has none."], "caution": "Some of these results are doubtful; see the notes after them.", "structure": {"cell": {"a": 4.133, "c": 6.616}, "sites": [["Mn", "2a", 0, 0, 0], ["Te", "2c", "1/3", "2/3", 0.25]], "relaxed_in": "r²SCAN", "before_relaxation": {"source": "a calculated one from the Materials Project", "space_group": "Pnma", "cell": {"a": 5.863, "b": 4.221, "c": 7.26}, "sites": [["Mn", "4c", 0.0024, 0.25, 0.245], ["Te", "4c", 0.2546, 0.25, 0.9162]]}}, "values": {"formation_energy_eV_per_atom": -0.559, "energy_above_hull_meV_per_atom": 48, "cohesive_energy_eV_per_atom": 3.31, "band_gap_eV": 0.83, "gap_is_direct": false, "least_direct_gap_eV": 1.34, "density_g_per_cm3": 6.19, "volume_Å3_per_atom": 24.47, "magnetic_order": "antiferromagnetic", "kind_of_order_is_decided_in_this_method": true, "net_moment_μB_per_formula_unit": 0.0, "formation_energy_with_spin_orbit_eV_per_atom": -0.548, "band_gap_with_spin_orbit_eV": 0.57, "dimensions_of_bonding": 3, "is_polar": false, "nearest_neighbours_Å": {"Mn–Te": 2.9}, "neighbours": {"Mn": "6 Te at 2.90 Å and 2 Mn at 3.31 Å [MnTe₆ octahedron]", "Te": "6 Mn at 2.90 Å"}, "lowest_mixture_of_other_formulas": [{"formula": "Mn5Te4", "space_group": "I4/m", "share_of_atoms": 0.562, "formation_energy_eV_per_atom": -0.408, "structure_is_by_analogy": true}, {"formula": "Mn3Te4", "space_group": "C2/m", "share_of_atoms": 0.438, "formation_energy_eV_per_atom": -0.474, "structure_is_by_analogy": true}], "energy_above_that_mixture_meV_per_atom": -122}, "measured": ["Measured at an unlisted temperature: a = 4.150 Å and c = 6.760 Å (Noor, Journal of Applied Physics 61, 3549, 1987; COD 1537607). The relaxed volume is 2.9% smaller.", "The measured enthalpy of formation is −0.563 eV per atom, at 298 K, from electromotive forces at 300–450 K, taken here to be of the form with space group P6_3/mmc (Orujlu et al., Condensed Matter and Interphases, 2021).", "The measured band gap is about 1.3 eV, an indirect gap, at liquid-helium temperature, on a bulk sample, taken here to be of the form with space group P6_3/mmc (quoted by Dzian et al., arXiv:2502.18933, 2025).", "Another published value of the band gap is 1.46 ± 0.1 eV, an indirect gap, at 300 K, by optical absorption, on films, taken here to be of the form with space group P6_3/mmc (Kriegner et al., Nature Communications, 2016).", "The measured magnetic order is antiferromagnetic, with ferromagnetic planes stacked antiferromagnetically along c (quoted by Kriegner et al., Nature Communications, 2016).", "The measured ordered moment of its Mn atoms is 4.62 μB, at 2 K, by neutron diffraction, on a single crystal (Pan et al., arXiv:2610.13444, 2026).", "The measured Néel temperature is 306.8 K, by neutron diffraction, on a single crystal (Pan et al., arXiv:2610.13444, 2026).", "The measured direction of the moments is in the basal plane, by neutron diffraction (quoted by Kriegner et al., Nature Communications, 2016).", "The measured Weiss temperature is −585 K, from the magnetic susceptibility (quoted by Alaei et al., arXiv:2411.11985, 2024).", "The measured standard entropy is 46.85 J/(K·mol of atoms) (quoted by Orujlu et al., Condensed Matter and Interphases, 2021).", "A measured enthalpy of formation is usually for about 298 K, and from the elements in their standard states. It includes zero-point motion and the heat that the compound and its elements take up from 0 K, which a calculated formation energy leaves out.", "A measured gap includes the effects of vibrations and of spin–orbit coupling, which usually narrow it, and an optical one is lower again by the exciton's binding. Where the gap is indirect, a value that isn't said to be direct or indirect may be the lowest direct gap.", "A real order can be non-collinear, or repeat over a longer distance than any of the few arrangements that are calculated.", "An ordered moment that is measured by neutrons includes the orbital part, and in an antiferromagnet is lowered by zero-point fluctuations of the spins, while a calculated one is the spin within a sphere.", "Measured: band gap 1.27 eV.", "Measured: cohesive energy 585 kJ/mol (heats of formation).", "Measured: density 6 g/cm³ (hexagonal, 298 K).", "Measured: formation enthalpy -108.7 kJ/mol, or -0.5633 eV/atom (powder, 298 K, EMF with liquid electrolyte).", "Measured: formation enthalpy -109 kJ/mol (at 298 K, from electromotive forces at 300–450 K).", "Measured: formation enthalpy -26.6 kcal/mol (298 K, calorimetry).", "Measured: optical gap 1.25 eV (hexagonal, 300 K, optical absorption and reflection).", "Measured: smallest direct gap 1.3 eV (NiAs type, approximate).", "Measured: volume 25.70 Å³/atom (300 K, diffraction).", "Measured: volume 25.08 Å³/atom (diffraction).", "Measured: volume 25.25 Å³/atom (diffraction)."], "notes_on_the_results": {"notes": ["The crystal's relaxation began in space group Pnma with 8 atoms in the primitive cell, and ended within 0.03 Å of the higher symmetry of space group P6_3/mmc.", "Through its 6 Te, Mn shares faces with 2 Mn, edges with 6 Mn, and corners with 12 Mn (Mn–Te–Mn 131°).", "The formation energy is relative to antiferromagnetic δ-Mn (lower in r²SCAN than its usual form) and trigonal Te.", "The crystal lies 48 meV per atom above another structure of this formula, one from our own calculations in space group P4/nmm. That structure has a formation energy of −0.607 eV per atom and 30.6 Å³ per atom, and is listed with 4 atoms in its primitive cell. On its own mesh of k-points, that structure's gap is 1.5 eV in r²SCAN (a full calculation may find another magnetic order, and a gap that differs by about 1 eV).", "The relaxed crystal is itself among the listed phases, and the Materials Project or the COD lists a sample in its space group.", "This formula's usual form at room temperature is the crystal's own structure, though that isn't the lowest in this calculation.", "The band gap is indirect, from A to a point near k = (0.47, 0, 0.36). The least direct gap lies at A. Here k is in the reciprocal axes of the conventional cell.", "Without a U, the gap in r²SCAN of a compound with moments on an open d shell can be several times too narrow."]}, "run_times": {"relaxation_and_ground_state": ["The learned potential PET-OMat, first guess at the structure, which DFT may not use (8 atoms): 8 s on 4 vCPUs (AMD EPYC).", "Our DFT code, r²SCAN single point, 13 runs (spin-polarised): from 9 s (8 atoms, 48 k-points) to 31 s (8 atoms, 240 k-points, light settings) on 4 vCPUs, summing to 4.3 min.", "Our DFT code, r²SCAN single point, 16 runs (spin-polarised): from 7 s (8 atoms, 224 k-points, light settings) to 16 s (16 atoms, 120 k-points, light settings) on 16 vCPUs, summing to 2.9 min.", "Our DFT code, r²SCAN relaxation, 4 runs (8 atoms, spin-polarised): from 11 s (180 k-points, 4 steps) to 34 s (90 k-points, 6 steps) on 16 vCPUs, summing to 74 s.", "Our DFT code, r²SCAN single point with band energies (4 atoms, 384 k-points, bands at 341 k-points, spin-polarised): 9 s on 16 vCPUs (Intel Xeon).", "Our DFT code, r²SCAN single point with band energies, 3 runs (4 atoms, spin-polarised): from 9 s (120 k-points, bands at 17 k-points) to 17 s (384 k-points, bands at 56 k-points) on 4 vCPUs, summing to 42 s.", "Our DFT code, r²SCAN+SOC single point with band energies (4 atoms, 120 k-points, bands at 17 k-points): 16 s on 4 vCPUs (Intel Xeon).", "Our DFT code, r²SCAN+SOC single point with band energies (4 atoms, 120 k-points, with a search for the band edges over many further k-points): 8 s on 16 vCPUs (AMD EPYC).", "Together these used 91 vCPU-minutes."]}}